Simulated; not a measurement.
{"formula": "BaSO4", "space_group": "Pnma", "property": "Seebeck coefficient against doping and temperature", "of": {"carriers": "electrons"}, "method": {"name": "Boltzmann equation at a constant relaxation time, on r²SCAN's bands with spin–orbit coupling", "program": "The DFT code and BoltzTraP2 26.3.1", "known_error": "In our only tests with gaps over 1 eV in r²SCAN, on three oxides and TiCoSb, whose gaps reach 2.2 eV, it fell short of all 14 measured coefficients, typically by a third. Our checks add no k-points between the lines that a note describes, so a value can occasionally be off by several times what they show, above all where many bands cross near an edge, as in a supercell."}, "notes": ["Each mass is that of one parabolic band with as many electrons and the same conductivity or Seebeck coefficient.", "The values without an axis are for grains of all orientations side by side.", "While one sign of carrier conducts, the coefficient depends on how the relaxation time changes with energy, and not on its length. The second set of values has scattering in proportion to the density of states, which in doped crystals missed measurements by more, nearly always falling short, and sometimes had the wrong sign.", "Doping only moves the Fermi level in the static crystal's bands, which is crude at 10²¹ per cm³. Phonon drag and polarons are left out, and whether the crystal can be so doped or so heated isn't calculated.", "The remaining notes are on the crystal's structure and ground state.", "The gap in r²SCAN is typically 20 to 30% too narrow, by our tests."], "caution": "The crystal's structure or ground state is in some doubt; see the notes after the results.", "structure": {"cell": {"a": 8.905, "b": 5.454, "c": 7.177}, "sites": [["Ba", "4c", 0.1845, 0.25, 0.1578], ["S", "4c", 0.0635, 0.25, 0.6906], ["O", "4c", 0.1851, 0.25, 0.5502], ["O", "4c", 0.4135, 0.25, 0.8941], ["O", "8d", 0.0807, 0.0291, 0.8115]], "relaxed_in": "r²SCAN", "starting_structure": "a measured one from the Crystallography Open Database"}, "values": {"net_doping_per_cm3": [1e+18, 1e+19, 1e+20, 1e+21], "seebeck_coefficient_microvolt_per_K": {"300 K": [-403, -212, -68, -48], "600 K": [-497, -302, -133, -77], "900 K": [-576, -380, -203, -106]}, "seebeck_coefficient_with_scattering_by_density_of_states_microvolt_per_K": {"300 K": [-357, -170, -38, 77], "600 K": [-441, -246, -72, 72], "900 K": [-500, -303, -116, 39]}, "seebeck_coefficient_by_axis_microvolt_per_K": {"a": {"300 K": [-402, -211, -64, -33], "600 K": [-491, -295, -121, -48], "900 K": [-559, -362, -182, -74]}, "b": {"300 K": [-405, -214, -75, -66], "600 K": [-512, -318, -158, -104], "900 K": [-608, -413, -240, -132]}, "c": {"300 K": [-402, -211, -65, 9], "600 K": [-487, -290, -111, -6], "900 K": [-546, -349, -163, -51]}}, "conductivity_over_relaxation_time_1e18_per_ohm_m_s": {"300 K": [0.055, 0.55, 5.0, 19], "600 K": [0.05, 0.49, 4.3, 18], "900 K": [0.038, 0.37, 3.2, 16]}, "conductivity_over_relaxation_time_by_axis_1e18_per_ohm_m_s": {"a": {"300 K": [0.053, 0.52, 4.7, 14], "600 K": [0.046, 0.46, 3.9, 13], "900 K": [0.033, 0.33, 2.8, 11]}, "b": {"300 K": [0.059, 0.59, 5.7, 37], "600 K": [0.056, 0.56, 5.3, 34], "900 K": [0.048, 0.47, 4.4, 30]}, "c": {"300 K": [0.054, 0.53, 4.8, 7.5], "600 K": [0.047, 0.46, 3.8, 7.9], "900 K": [0.032, 0.32, 2.6, 7.8]}}, "fermi_level_above_the_conduction_band_bottom_eV": {"300 K": [-0.06, 0.01, 0.15, 0.37], "600 K": [-0.17, -0.05, 0.12, 0.34], "900 K": [-0.32, -0.14, 0.06, 0.31]}, "conductivity_mass_in_electron_masses": {"300 K": [0.51, 0.51, 0.56, 1.5], "600 K": [0.56, 0.57, 0.65, 1.6], "900 K": [0.75, 0.76, 0.87, 1.7]}, "seebeck_mass_in_electron_masses": {"300 K": [0.49, 0.49, 0.5, 1.6], "600 K": [0.52, 0.52, 0.56, 1.3], "900 K": [0.63, 0.64, 0.71, 1.3]}, "highest_power_factor_over_relaxation_time_1e10_W_per_m_K2_s": {"300 K": 4.5, "600 K": 11, "900 K": 19}, "doping_at_that_power_factor_per_cm3": {"300 K": 1e+21, "600 K": 1e+21, "900 K": 1e+21}, "seebeck_coefficient_at_that_power_factor_microvolt_per_K": {"300 K": -48, "600 K": -77, "900 K": -106}, "with_a_coefficient_of_at_least_100_microvolt_per_K": {"highest_power_factor_over_relaxation_time_1e10_W_per_m_K2_s": {"300 K": 2.8, "600 K": 7.7}, "doping_at_that_power_factor_per_cm3": {"300 K": 3e+19, "600 K": 1e+20}, "seebeck_coefficient_at_that_power_factor_microvolt_per_K": {"300 K": -134, "600 K": -135}}, "gap_of_these_bands_eV": 7.02}, "ground_state": {"method": "r²SCAN", "program": "dft", "energy_above_hull_meV_per_atom": 0, "magnetic_order": "none"}, "notes_on_the_results": {"notes": ["The bands have a gap of 7.02 eV, against a gap of 7.02 eV without spin–orbit coupling.", "Within 0.3 eV of their bottom, the conduction bands have minima at Γ (one valley).", "The sums count the calculated bands' states within 1.2 eV of the band edges, with BoltzTraP2's limit on the Fermi function's argument (fd._FD_XMAX) set to 60. For the second set, our script finds the mean squared velocity at each energy in bins of 0.005 meV, on up to eight randomly shifted k-meshes.", "BoltzTraP2 interpolated the bands from 254 k-points that symmetry leaves distinct, and misses further points near the edges by about 2 meV. The crystal's lattice planes lie up to 8.9 Å apart, so each k-point near a band edge was put on a line of 12 across the zone, at right angles to those planes. As a check, the sums were repeated with lines of half as many, and with a Fourier series that is smoother from one line to the next, each time with other random shifts. That changes the given tables of Seebeck coefficients and conductivities by 2% or less, with a coefficient's size taken as at least 86 μV/K and at most 500.", "The highest power factor is sought among the dopings of 10¹⁷ to 10²¹ per cm³ that give the coefficient the carriers' own sign, and leave the Fermi level within 0.5 eV of the gap. At 300, 600 and 900 K it is still rising at one of those limits. At 300 and 600 K its coefficient is under 100 μV/K in size, so the carriers' own conduction of heat would leave a poor thermoelectric.", "The remaining notes are on the crystal's structure and ground state.", "Learned potentials relaxed some other structures of this formula and put them higher, and DFT didn't calculate them, so one may still be lower."]}, "run_times": {"this_property": ["r²SCAN+SOC single point with band energies, 4 runs (24 atoms, 36 k-points): from 31 s (bands at 25 k-points) to 2.7 min (bands at 177 k-points) on 16 vCPUs, summing to 4.5 min.", "BoltzTraP2, band interpolation and Boltzmann transport, 3 runs (24 atoms, 21 bands): from 20 s to 20 s (both of those: 254 irreducible k-points) on 4 vCPUs (AMD EPYC), summing to 60 s.", "BoltzTraP2, band interpolation and search for valleys (24 atoms, 21 bands, 83 irreducible k-points): 3 s on 4 vCPUs (AMD EPYC).", "Together these used 76 vCPU-minutes."]}}